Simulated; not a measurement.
{"formula": "Ir2NbSi", "space_group": "Cmcm", "property": "Bader charges", "method": {"name": "r²SCAN, with Bader's analysis of the density", "program": "our DFT code", "known_error": "In our tests on over 100 crystals, our DFT code's and VASP's mean charges of an element differed by 0.01 e in the median, and by about 0.3 e at most, in perchlorates, where our DFT code's match a calculation with all the electrons."}, "notes": ["A Bader charge is not an oxidation state: in a salt it's usually smaller, and in an alloy it also counts how the atoms share the space.", "Our own script averages the atoms' charges, and gives any maximum of the density on a bond between two like atoms of a non-metal or metalloid to those atoms.", "Electrons between the atoms, as in an electride, count as an atom's unless the density has a maximum there.", "The values leave out spin–orbit coupling."], "values": {"mean_charges_e": {"Ir": -1.3, "Nb": 1.53, "Si": 1.08}, "mean_basin_volumes_Å3": {"Ir": 18.9, "Nb": 12.7, "Si": 8.6}}, "structure": {"cell": {"a": 3.72, "b": 9.355, "c": 6.788}, "sites": [["Ir", "8f", 0, 0.1378, 0.0438], ["Nb", "4c", 0, 0.4418, 0.25], ["Si", "4c", 0, 0.7232, 0.25]], "relaxed_in": "r²SCAN", "starting_structure": "a calculated one from the Alexandria database"}, "ground_state": {"method": "r²SCAN", "program": "our DFT code", "energy_above_hull_meV_per_atom": 67, "magnetic_order": "none"}, "run_times": {"this_property": ["Our DFT code, r²SCAN single point with Bader charges (8 atoms, 800 k-points): 45 s on 4 vCPUs (AMD EPYC)."]}}